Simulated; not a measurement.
{"material": "amorphous Hf₀.₆Y₀.₄O₁.₈ on GaN", "family": "amorphous insulators on GaN and silicon carbide", "design": {"channel": "GaN", "host": "Hf", "guest": "Y", "share": 0.4, "nitrogen": 0}, "what": "one periodic stack of amorphous Hf₀.₆Y₀.₄O₁.₈ and GaN(0001), with two interfaces", "formula": "Ga120Hf21Y14H18N120O72", "method": "Quenched from the melt with the learned potential PET-MAD, and partly relaxed in r²SCAN with the channel's inner planes held. The barriers use this stack's line-up, HSE06 edges for the channel, and dielectric-dependent PBE0 edges for the vibrating glass. The channel is two mirrored halves, whose backs are capped with hydrogen and face each other across a gap.", "check_against_measurements": {"summary": "Barriers for holes were compared with 18 photoemission values from three groups, mostly of simple oxides on GaN. A change of insulator within one group's values was 0.63 eV off, against 1.03 eV for predicting no change, but among the metal oxides alone it was hardly better than predicting no change. Barriers for electrons failed the same check (1.6 eV off, no better than no change), and oxynitrides, the interface's own dipole and the other properties are unchecked.", "properties": {"barrier for holes": {"bar": "missed, with an error in a change of 0.63 eV, where 0.5 was allowed and predicting no change gives 1.03", "least_change_taken_as_resolved": "0.65 eV"}}, "failed": {"barrier for electrons": "an error in a change of 1.63 eV, against a bar of 0.50 and 1.60 for predicting no change"}}, "known_limit": "Against 12 measured cases on GaN and SiC, ten of this method's conduction edges were within about 0.8 eV, as often high as low. MgO's was about 3 eV too low, and that of an oxide of Al and Ti 1.5 eV too high. So a change in the barrier for electrons between insulators was no better than predicting none.", "caveats": ["By our own rule, a cell is partly crystallised if its cations' strongest Bragg peak is over half a perfect crystal's. Glassy ones have 0.15 to 0.4 of it, and some lie between.", "The hybrid's gaps of these glasses can miss those of real films by about 2 eV either way. Silica's is 9.9 eV against a measured 8.9 (Afanas'ev and Stesmans, 2000), and MgO's barriers on GaN are 2.3 eV for holes and 0.1 for electrons, against a measured 1.2 and 2.8 (Supardan and colleagues, 2019)."], "against_photoemission": "This very pair wasn't compared. In the check's HfO₂ on GaN, the barrier for holes is 0.31 eV above the median of 2 series of measurements (whose values span 1.3 eV). This design may miss by another amount.", "quench_ps": 13.8, "partly_crystallised": false, "strongest_bragg_peak_of_the_cations": 0.296, "barriers_ev": {"electrons": 1.625, "holes": 1.448}, "r2scan_gap_at_one_k_point_ev": 2.334, "largest_force_left_ev_angstrom": 0.019, "structure_from_learned_potential": {"lattice_angstrom": [[9.567, 5.524, 0.0], [-9.567, 5.524, 0.0], [0.0, 0.0, 44.842]], "sites_fractional": [["Ga", 0.9942, 0.4926, 0.6236], ["Ga", 0.1653, 0.8315, 0.626], ["Ga", 0.9984, 0.9969, 0.6262], ["Ga", 0.1612, 0.333, 0.6281], ["Ga", 0.3328, 0.6675, 0.6271], ["Ga", 0.3339, 0.165, 0.6264], ["Ga", 0.4947, 0.4962, 0.6239], ["Ga", 0.6638, 0.8309, 0.6275], ["Ga", 0.5034, 0.0013, 0.6244], ["Ga", 0.6675, 0.3371, 0.6238], ["Ga", 0.8325, 0.6663, 0.6255], ["Ga", 0.8314, 0.161, 0.6261], ["N", 0.1645, 0.6635, 0.6122], ["N", 0.333, 0.9982, 0.6118], ["N", 0.1664, 0.1669, 0.6137], ["N", 0.3276, 0.4983, 0.6119], ["N", 0.4998, 0.8323, 0.6118], ["N", 0.4961, 0.3298, 0.6105], ["N", 0.6642, 0.666, 0.6119], ["N", 0.8314, 0.9951, 0.6118], ["N", 0.6701, 0.1696, 0.6112], ["N", 0.8326, 0.5015, 0.61], ["N", 0.9992, 0.8326, 0.6114], ["N", 0.9965, 0.3268, 0.6109], ["Ga", 0.1669, 0.6666, 0.5682], ["Ga", 0.3331, 0.9998, 0.568], ["Ga", 0.1668, 0.1672, 0.5688], ["Ga", 0.3318, 0.4998, 0.5682], ["Ga", 0.5002, 0.8327, 0.5681], ["Ga", 0.4991, 0.3325, 0.5673], ["Ga", 0.6667, 0.6672, 0.5681], ["Ga", 0.8328, 0.9991, 0.5682], ["Ga", 0.6678, 0.1673, 0.5677], ["Ga", 0.8333, 0.5005, 0.5671], ["Ga", 0.9998, 0.8333, 0.5679], ["Ga", 0.9998, 0.3319, 0.5677], ["N", 0.0, 0.5, 0.5535], ["N", 0.1667, 0.8333, 0.5535], ["N", 0.0, 0.0, 0.5535], ["N", 0.1667, 0.3333, 0.5535], ["N", 0.3333, 0.6667, 0.5535], ["N", 0.3333, 0.1667, 0.5535], ["N", 0.5, 0.5, 0.5535], ["N", 0.6667, 0.8333, 0.5535], ["N", 0.5, 0.0, 0.5535], ["N", 0.6667, 0.3333, 0.5535], ["N", 0.8333, 0.6667, 0.5535], ["N", 0.8333, 0.1667, 0.5535], ["Ga", 0.0, 0.5, 0.5099], ["Ga", 0.1667, 0.8333, 0.5099], ["Ga", 0.0, 0.0, 0.5099], ["Ga", 0.1667, 0.3333, 0.5099], ["Ga", 0.3333, 0.6667, 0.5099], ["Ga", 0.3333, 0.1667, 0.5099], ["Ga", 0.5, 0.5, 0.5099], ["Ga", 0.6667, 0.8333, 0.5099], ["Ga", 0.5, 0.0, 0.5099], ["Ga", 0.6667, 0.3333, 0.5099], ["Ga", 0.8333, 0.6667, 0.5099], ["Ga", 0.8333, 0.1667, 0.5099], ["N", 0.1667, 0.6667, 0.4956], ["N", 0.3333, 1.0, 0.4956], ["N", 0.1667, 0.1667, 0.4956], ["N", 0.3333, 0.5, 0.4956], ["N", 0.5, 0.8333, 0.4956], ["N", 0.5, 0.3333, 0.4956], ["N", 0.6667, 0.6667, 0.4956], ["N", 0.8333, 1.0, 0.4956], ["N", 0.6667, 0.1667, 0.4956], ["N", 0.8333, 0.5, 0.4956], ["N", 0.0, 0.8333, 0.4956], ["N", 1.0, 0.3333, 0.4956], ["Ga", 0.1667, 0.6667, 0.4519], ["Ga", 0.3333, 1.0, 0.4519], ["Ga", 0.1667, 0.1667, 0.4519], ["Ga", 0.3333, 0.5, 0.4519], ["Ga", 0.5, 0.8333, 0.4519], ["Ga", 0.5, 0.3333, 0.4519], ["Ga", 0.6667, 0.6667, 0.4519], ["Ga", 0.8333, 1.0, 0.4519], ["Ga", 0.6667, 0.1667, 0.4519], ["Ga", 0.8333, 0.5, 0.4519], ["Ga", 0.0, 0.8333, 0.4519], ["Ga", 1.0, 0.3333, 0.4519], ["N", 0.0, 0.5, 0.4377], ["N", 0.1667, 0.8333, 0.4377], ["N", 0.0, 0.0, 0.4377], ["N", 0.1667, 0.3333, 0.4377], ["N", 0.3333, 0.6667, 0.4377], ["N", 0.3333, 0.1667, 0.4377], ["N", 0.5, 0.5, 0.4377], ["N", 0.6667, 0.8333, 0.4377], ["N", 0.5, 0.0, 0.4377], ["N", 0.6667, 0.3333, 0.4377], ["N", 0.8333, 0.6667, 0.4377], ["N", 0.8333, 0.1667, 0.4377], ["Ga", 0.0, 0.5, 0.394], ["Ga", 0.1667, 0.8333, 0.394], ["Ga", 0.0, 0.0, 0.394], ["Ga", 0.1667, 0.3333, 0.394], ["Ga", 0.3333, 0.6667, 0.394], ["Ga", 0.3333, 0.1667, 0.394], ["Ga", 0.5, 0.5, 0.394], ["Ga", 0.6667, 0.8333, 0.394], ["Ga", 0.5, 0.0, 0.394], ["Ga", 0.6667, 0.3333, 0.394], ["Ga", 0.8333, 0.6667, 0.394], ["Ga", 0.8333, 0.1667, 0.394], ["N", 0.1667, 0.6667, 0.3797], ["N", 0.3333, 1.0, 0.3797], ["N", 0.1667, 0.1667, 0.3797], ["N", 0.3333, 0.5, 0.3797], ["N", 0.5, 0.8333, 0.3797], ["N", 0.5, 0.3333, 0.3797], ["N", 0.6667, 0.6667, 0.3797], ["N", 0.8333, 1.0, 0.3797], ["N", 0.6667, 0.1667, 0.3797], ["N", 0.8333, 0.5, 0.3797], ["N", 0.0, 0.8333, 0.3797], ["N", 1.0, 0.3333, 0.3797], ["H", 0.3333, 1.0, 0.357], ["H", 0.1667, 0.1667, 0.357], ["H", 0.3333, 0.5, 0.357], ["H", 0.5, 0.8333, 0.357], ["H", 0.6667, 0.6667, 0.357], ["H", 0.6667, 0.1667, 0.357], ["H", 0.8333, 0.5, 0.357], ["H", 0.0, 0.8333, 0.357], ["H", 1.0, 0.3333, 0.357], ["Ga", 0.0035, 0.5017, 0.9997], ["Ga", 0.1674, 0.8326, 0.0001], ["Ga", 0.0014, 0.9995, 0.0004], ["Ga", 0.1692, 0.3328, 0.0], ["Ga", 0.3357, 0.6664, 0.0002], ["Ga", 0.3359, 0.1667, 0.9994], ["Ga", 0.502, 0.4986, 0.996], ["Ga", 0.669, 0.8328, 0.9998], ["Ga", 0.4996, 0.9999, 0.0003], ["Ga", 0.6689, 0.3355, 0.0003], ["Ga", 0.8342, 0.6658, 0.9991], ["Ga", 0.8309, 0.1664, 0.0013], ["N", 0.1696, 0.6671, 0.0145], ["N", 0.3332, 0.9989, 0.0141], ["N", 0.1678, 0.1667, 0.0144], ["N", 0.3366, 0.4994, 0.0129], ["N", 0.501, 0.8338, 0.0144], ["N", 0.5016, 0.335, 0.0137], ["N", 0.6665, 0.6638, 0.0133], ["N", 0.8351, 0.0011, 0.014], ["N", 0.6648, 0.1668, 0.0148], ["N", 0.8368, 0.5012, 0.014], ["N", 0.9998, 0.8318, 0.0143], ["N", 0.0018, 0.333, 0.0141], ["Ga", 0.1672, 0.6667, 0.0578], ["Ga", 0.3333, 1.0, 0.0577], ["Ga", 0.1669, 0.1667, 0.0577], ["Ga", 0.3346, 0.4999, 0.0571], ["Ga", 0.5002, 0.8335, 0.0577], ["Ga", 0.5, 0.3341, 0.0572], ["Ga", 0.6663, 0.6656, 0.057], ["Ga", 0.8336, 0.9999, 0.0578], ["Ga", 0.6661, 0.1668, 0.0581], ["Ga", 0.834, 0.5005, 0.0576], ["Ga", 0.9999, 0.8328, 0.0577], ["Ga", 0.0006, 0.3336, 0.0577], ["N", 0.0, 0.5, 0.0722], ["N", 0.1667, 0.8333, 0.0722], ["N", 0.0, 0.0, 0.0722], ["N", 0.1667, 0.3333, 0.0722], ["N", 0.3333, 0.6667, 0.0722], ["N", 0.3333, 0.1667, 0.0722], ["N", 0.5, 0.5, 0.0722], ["N", 0.6667, 0.8333, 0.0722], ["N", 0.5, 0.0, 0.0722], ["N", 0.6667, 0.3333, 0.0722], ["N", 0.8333, 0.6667, 0.0722], ["N", 0.8333, 0.1667, 0.0722], ["Ga", 0.0, 0.5, 0.1158], ["Ga", 0.1667, 0.8333, 0.1158], ["Ga", 0.0, 0.0, 0.1158], ["Ga", 0.1667, 0.3333, 0.1158], ["Ga", 0.3333, 0.6667, 0.1158], ["Ga", 0.3333, 0.1667, 0.1158], ["Ga", 0.5, 0.5, 0.1158], ["Ga", 0.6667, 0.8333, 0.1158], ["Ga", 0.5, 0.0, 0.1158], ["Ga", 0.6667, 0.3333, 0.1158], ["Ga", 0.8333, 0.6667, 0.1158], ["Ga", 0.8333, 0.1667, 0.1158], ["N", 0.1667, 0.6667, 0.1301], ["N", 0.3333, 1.0, 0.1301], ["N", 0.1667, 0.1667, 0.1301], ["N", 0.3333, 0.5, 0.1301], ["N", 0.5, 0.8333, 0.1301], ["N", 0.5, 0.3333, 0.1301], ["N", 0.6667, 0.6667, 0.1301], ["N", 0.8333, 1.0, 0.1301], ["N", 0.6667, 0.1667, 0.1301], ["N", 0.8333, 0.5, 0.1301], ["N", 0.0, 0.8333, 0.1301], ["N", 1.0, 0.3333, 0.1301], ["Ga", 0.1667, 0.6667, 0.1738], ["Ga", 0.3333, 1.0, 0.1738], ["Ga", 0.1667, 0.1667, 0.1738], ["Ga", 0.3333, 0.5, 0.1738], ["Ga", 0.5, 0.8333, 0.1738], ["Ga", 0.5, 0.3333, 0.1738], ["Ga", 0.6667, 0.6667, 0.1738], ["Ga", 0.8333, 1.0, 0.1738], ["Ga", 0.6667, 0.1667, 0.1738], ["Ga", 0.8333, 0.5, 0.1738], ["Ga", 0.0, 0.8333, 0.1738], ["Ga", 1.0, 0.3333, 0.1738], ["N", 0.0, 0.5, 0.188], ["N", 0.1667, 0.8333, 0.188], ["N", 0.0, 0.0, 0.188], ["N", 0.1667, 0.3333, 0.188], ["N", 0.3333, 0.6667, 0.188], ["N", 0.3333, 0.1667, 0.188], ["N", 0.5, 0.5, 0.188], ["N", 0.6667, 0.8333, 0.188], ["N", 0.5, 0.0, 0.188], ["N", 0.6667, 0.3333, 0.188], ["N", 0.8333, 0.6667, 0.188], ["N", 0.8333, 0.1667, 0.188], ["Ga", 0.0, 0.5, 0.2317], ["Ga", 0.1667, 0.8333, 0.2317], ["Ga", 0.0, 0.0, 0.2317], ["Ga", 0.1667, 0.3333, 0.2317], ["Ga", 0.3333, 0.6667, 0.2317], ["Ga", 0.3333, 0.1667, 0.2317], ["Ga", 0.5, 0.5, 0.2317], ["Ga", 0.6667, 0.8333, 0.2317], ["Ga", 0.5, 0.0, 0.2317], ["Ga", 0.6667, 0.3333, 0.2317], ["Ga", 0.8333, 0.6667, 0.2317], ["Ga", 0.8333, 0.1667, 0.2317], ["N", 0.1667, 0.6667, 0.2459], ["N", 0.3333, 1.0, 0.2459], ["N", 0.1667, 0.1667, 0.2459], ["N", 0.3333, 0.5, 0.2459], ["N", 0.5, 0.8333, 0.2459], ["N", 0.5, 0.3333, 0.2459], ["N", 0.6667, 0.6667, 0.2459], ["N", 0.8333, 1.0, 0.2459], ["N", 0.6667, 0.1667, 0.2459], ["N", 0.8333, 0.5, 0.2459], ["N", 0.0, 0.8333, 0.2459], ["N", 1.0, 0.3333, 0.2459], ["H", 0.3333, 1.0, 0.2687], ["H", 0.1667, 0.1667, 0.2687], ["H", 0.3333, 0.5, 0.2687], ["H", 0.5, 0.8333, 0.2687], ["H", 0.6667, 0.6667, 0.2687], ["H", 0.6667, 0.1667, 0.2687], ["H", 0.8333, 0.5, 0.2687], ["H", 0.0, 0.8333, 0.2687], ["H", 1.0, 0.3333, 0.2687], ["O", 0.8471, 0.3109, 0.9046], ["O", 0.0585, 0.3196, 0.7816], ["Y", 0.1561, 0.9873, 0.6964], ["O", 0.5917, 0.2641, 0.9022], ["Y", 0.1744, 0.549, 0.7628], ["O", 0.076, 0.4974, 0.7187], ["O", 0.6562, 0.0142, 0.9108], ["O", 0.9878, 0.1701, 0.7186], ["O", 0.3976, 0.9923, 0.8035], ["O", 0.0034, 0.1706, 0.9112], ["O", 0.3283, 0.2196, 0.8261], ["Hf", 0.471, 0.5712, 0.7584], ["O", 0.378, 0.6775, 0.7346], ["O", 0.3526, 0.7675, 0.9049], ["Y", 0.3502, 0.4342, 0.8249], ["Y", 0.0845, 0.4461, 0.8639], ["O", 0.7919, 0.5155, 0.7781], ["Y", 0.3501, 0.4958, 0.9218], ["O", 0.4857, 0.4856, 0.6648], ["Hf", 0.7304, 0.3291, 0.8686], ["O", 0.7263, 0.03, 0.7962], ["O", 0.8739, 0.2843, 0.8425], ["Hf", 0.4904, 0.7153, 0.8656], ["O", 0.5797, 0.1486, 0.8438], ["O", 0.212, 0.0953, 0.7441], ["O", 0.3424, 0.1454, 0.6691], ["Hf", 0.8367, 0.9783, 0.6938], ["O", 0.3158, 0.5321, 0.8653], ["O", 0.8227, 0.1933, 0.9603], ["Hf", 0.9905, 0.3195, 0.935], ["O", 0.1563, 0.9125, 0.8453], ["Hf", 0.9465, 0.1758, 0.8177], ["Y", 0.9508, 0.7281, 0.8641], ["Hf", 0.9577, 0.3202, 0.6938], ["O", 0.8585, 0.8043, 0.9], ["O", 0.1297, 0.0013, 0.9056], ["Hf", 0.2223, 0.8009, 0.8249], ["O", 0.6638, 0.8384, 0.9597], ["Y", 0.1697, 0.117, 0.8622], ["Hf", 0.5725, 0.9835, 0.8256], ["O", 0.3443, 0.6755, 0.9583], ["Y", 0.8266, 0.9825, 0.8909], ["O", 0.654, 0.9142, 0.8557], ["O", 0.1423, 0.4873, 0.9109], ["Hf", 0.1835, 0.1602, 0.934], ["O", 0.0162, 0.9933, 0.9592], ["O", 0.9484, 0.0413, 0.8487], ["Y", 0.4883, 0.8527, 0.699], ["Hf", 0.5156, 0.1711, 0.6885], ["Hf", 0.1138, 0.2059, 0.7526], ["O", 0.8386, 0.6654, 0.9572], ["O", 0.5627, 0.2152, 0.7714], ["Hf", 0.4975, 0.2232, 0.8118], ["O", 0.0827, 0.6262, 0.8451], ["O", 0.5541, 0.587, 0.7177], ["O", 0.9925, 0.9848, 0.6684], ["Y", 0.6785, 0.4984, 0.9284], ["O", 0.5012, 0.4417, 0.7872], ["O", 0.5045, 0.4936, 0.9542], ["Hf", 0.6903, 0.5773, 0.8106], ["O", 0.1446, 0.3482, 0.6694], ["O", 0.6867, 0.9519, 0.727], ["O", 0.5127, 0.0065, 0.9583], ["O", 0.153, 0.812, 0.9588], ["Y", 0.3015, 0.9648, 0.7576], ["O", 0.6764, 0.3416, 0.9589], ["Hf", 0.5226, 0.8439, 0.9349], ["O", 0.5323, 0.0244, 0.6653], ["O", 0.1062, 0.8106, 0.7282], ["O", 0.8448, 0.1424, 0.6679], ["O", 0.7827, 0.2788, 0.7182], ["Hf", 0.6565, 0.1776, 0.9333], ["O", 0.3995, 0.799, 0.8368], ["O", 0.9585, 0.458, 0.664], ["O", 0.3437, 0.5743, 0.7914], ["Hf", 0.179, 0.6759, 0.9313], ["O", 0.3276, 0.1654, 0.9593], ["Hf", 0.7098, 0.3662, 0.7459], ["O", 0.8255, 0.649, 0.6667], ["O", 0.1509, 0.8268, 0.667], ["O", 0.8822, 0.7286, 0.8158], ["O", 0.5468, 0.6954, 0.9065], ["O", 0.6744, 0.7221, 0.7757], ["Y", 0.0092, 0.6402, 0.6926], ["O", 0.8189, 0.5661, 0.7223], ["O", 0.0323, 0.504, 0.959], ["O", 0.0494, 0.7102, 0.9066], ["Y", 0.3299, 0.5034, 0.6939], ["O", 0.6467, 0.3464, 0.6647], ["O", 0.7855, 0.5208, 0.8813], ["Y", 0.9318, 0.7278, 0.7608], ["O", 0.9676, 0.0529, 0.7817], ["O", 0.5574, 0.3359, 0.7177], ["Hf", 0.6523, 0.5172, 0.6904], ["O", 0.6507, 0.3974, 0.8316], ["O", 0.1671, 0.326, 0.9573], ["Hf", 0.9953, 0.829, 0.9332], ["O", 0.417, 0.0039, 0.7176], ["O", 0.8873, 0.8866, 0.7309], ["O", 0.1307, 0.2983, 0.8389], ["O", 0.3503, 0.681, 0.6684], ["O", 0.5667, 0.6177, 0.8392], ["O", 0.1579, 0.7451, 0.7821], ["Hf", 0.7746, 0.9243, 0.7632], ["O", 0.2928, 0.2946, 0.9007], ["O", 0.6699, 0.846, 0.6696], ["O", 0.2777, 0.399, 0.7413]]}, "structure_after_r2scan": {"lattice_angstrom": [[9.567, 5.524, 0.0], [-9.567, 5.524, 0.0], [0.0, 0.0, 44.842]], "sites_fractional": [["Ga", 0.9934, 0.4935, 0.6239], ["Ga", 0.164, 0.8326, 0.6265], ["Ga", 0.9961, 0.9969, 0.6257], ["Ga", 0.1625, 0.3346, 0.6278], ["Ga", 0.3329, 0.6688, 0.6272], ["Ga", 0.3303, 0.1648, 0.626], ["Ga", 0.4952, 0.497, 0.6243], ["Ga", 0.6631, 0.8322, 0.6274], ["Ga", 0.5022, 0.0021, 0.6243], ["Ga", 0.6663, 0.3359, 0.624], ["Ga", 0.8318, 0.6662, 0.6256], ["Ga", 0.8314, 0.1634, 0.6264], ["N", 0.1639, 0.6647, 0.6125], ["N", 0.3317, 0.9988, 0.6118], ["N", 0.1643, 0.167, 0.6132], ["N", 0.3288, 0.5001, 0.6119], ["N", 0.4993, 0.8336, 0.6116], ["N", 0.4949, 0.3296, 0.6106], ["N", 0.6642, 0.6671, 0.612], ["N", 0.83, 0.997, 0.6118], ["N", 0.6695, 0.1696, 0.6112], ["N", 0.8312, 0.501, 0.6101], ["N", 0.9981, 0.8327, 0.6113], ["N", 0.9967, 0.3284, 0.6111], ["Ga", 0.1669, 0.6668, 0.5684], ["Ga", 0.3329, 0.9998, 0.568], ["Ga", 0.1665, 0.1673, 0.5686], ["Ga", 0.3321, 0.5, 0.5683], ["Ga", 0.5001, 0.8329, 0.5681], ["Ga", 0.499, 0.3326, 0.5675], ["Ga", 0.6668, 0.6674, 0.5682], ["Ga", 0.8326, 0.9995, 0.5682], ["Ga", 0.6679, 0.1674, 0.5677], ["Ga", 0.8331, 0.5005, 0.5672], ["Ga", 0.9997, 0.8331, 0.568], ["Ga", 0.9997, 0.3322, 0.5679], ["N", 0.0, 0.5, 0.5535], ["N", 0.1667, 0.8333, 0.5535], ["N", 0.0, 0.0, 0.5535], ["N", 0.1667, 0.3333, 0.5535], ["N", 0.3333, 0.6667, 0.5535], ["N", 0.3333, 0.1667, 0.5535], ["N", 0.5, 0.5, 0.5535], ["N", 0.6667, 0.8333, 0.5535], ["N", 0.5, 0.0, 0.5535], ["N", 0.6667, 0.3333, 0.5535], ["N", 0.8333, 0.6667, 0.5535], ["N", 0.8333, 0.1667, 0.5535], ["Ga", 0.0, 0.5, 0.5099], ["Ga", 0.1667, 0.8333, 0.5099], ["Ga", 0.0, 0.0, 0.5099], ["Ga", 0.1667, 0.3333, 0.5099], ["Ga", 0.3333, 0.6667, 0.5099], ["Ga", 0.3333, 0.1667, 0.5099], ["Ga", 0.5, 0.5, 0.5099], ["Ga", 0.6667, 0.8333, 0.5099], ["Ga", 0.5, 0.0, 0.5099], ["Ga", 0.6667, 0.3333, 0.5099], ["Ga", 0.8333, 0.6667, 0.5099], ["Ga", 0.8333, 0.1667, 0.5099], ["N", 0.1667, 0.6667, 0.4956], ["N", 0.3333, 1.0, 0.4956], ["N", 0.1667, 0.1667, 0.4956], ["N", 0.3333, 0.5, 0.4956], ["N", 0.5, 0.8333, 0.4956], ["N", 0.5, 0.3333, 0.4956], ["N", 0.6667, 0.6667, 0.4956], ["N", 0.8333, 1.0, 0.4956], ["N", 0.6667, 0.1667, 0.4956], ["N", 0.8333, 0.5, 0.4956], ["N", 0.0, 0.8333, 0.4956], ["N", 1.0, 0.3333, 0.4956], ["Ga", 0.1667, 0.6667, 0.4519], ["Ga", 0.3333, 1.0, 0.4519], ["Ga", 0.1667, 0.1667, 0.4519], ["Ga", 0.3333, 0.5, 0.4519], ["Ga", 0.5, 0.8333, 0.4519], ["Ga", 0.5, 0.3333, 0.4519], ["Ga", 0.6667, 0.6667, 0.4519], ["Ga", 0.8333, 1.0, 0.4519], ["Ga", 0.6667, 0.1667, 0.4519], ["Ga", 0.8333, 0.5, 0.4519], ["Ga", 0.0, 0.8333, 0.4519], ["Ga", 1.0, 0.3333, 0.4519], ["N", 0.0, 0.5, 0.4377], ["N", 0.1667, 0.8333, 0.4377], ["N", 0.0, 0.0, 0.4377], ["N", 0.1667, 0.3333, 0.4377], ["N", 0.3333, 0.6667, 0.4377], ["N", 0.3333, 0.1667, 0.4377], ["N", 0.5, 0.5, 0.4377], ["N", 0.6667, 0.8333, 0.4377], ["N", 0.5, 0.0, 0.4377], ["N", 0.6667, 0.3333, 0.4377], ["N", 0.8333, 0.6667, 0.4377], ["N", 0.8333, 0.1667, 0.4377], ["Ga", 0.0, 0.5, 0.394], ["Ga", 0.1667, 0.8333, 0.394], ["Ga", 0.0, 0.0, 0.394], ["Ga", 0.1667, 0.3333, 0.394], ["Ga", 0.3333, 0.6667, 0.394], ["Ga", 0.3333, 0.1667, 0.394], ["Ga", 0.5, 0.5, 0.394], ["Ga", 0.6667, 0.8333, 0.394], ["Ga", 0.5, 0.0, 0.394], ["Ga", 0.6667, 0.3333, 0.394], ["Ga", 0.8333, 0.6667, 0.394], ["Ga", 0.8333, 0.1667, 0.394], ["N", 0.1667, 0.6667, 0.3797], ["N", 0.3333, 1.0, 0.3797], ["N", 0.1667, 0.1667, 0.3797], ["N", 0.3333, 0.5, 0.3797], ["N", 0.5, 0.8333, 0.3797], ["N", 0.5, 0.3333, 0.3797], ["N", 0.6667, 0.6667, 0.3797], ["N", 0.8333, 1.0, 0.3797], ["N", 0.6667, 0.1667, 0.3797], ["N", 0.8333, 0.5, 0.3797], ["N", 0.0, 0.8333, 0.3797], ["N", 1.0, 0.3333, 0.3797], ["H", 0.3333, 1.0, 0.357], ["H", 0.1667, 0.1667, 0.357], ["H", 0.3333, 0.5, 0.357], ["H", 0.5, 0.8333, 0.357], ["H", 0.6667, 0.6667, 0.357], ["H", 0.6667, 0.1667, 0.357], ["H", 0.8333, 0.5, 0.357], ["H", 0.0, 0.8333, 0.357], ["H", 1.0, 0.3333, 0.357], ["Ga", 0.0049, 0.5027, 0.9997], ["Ga", 0.1686, 0.8336, 0.0001], ["Ga", 0.0032, 0.0009, 0.0005], ["Ga", 0.1701, 0.3339, 0.0001], ["Ga", 0.337, 0.6679, 0.0004], ["Ga", 0.3375, 0.1684, 0.9998], ["Ga", 0.5031, 0.4997, 0.9963], ["Ga", 0.6706, 0.8337, 0.0003], ["Ga", 0.501, 0.0008, 0.0006], ["Ga", 0.6699, 0.3362, 0.0006], ["Ga", 0.8355, 0.667, 0.9989], ["Ga", 0.8325, 0.1678, 0.0015], ["N", 0.1708, 0.6682, 0.0145], ["N", 0.3345, 0.0, 0.0141], ["N", 0.1692, 0.1681, 0.0145], ["N", 0.3377, 0.5005, 0.013], ["N", 0.5026, 0.8349, 0.0146], ["N", 0.5033, 0.3366, 0.0139], ["N", 0.668, 0.6645, 0.0134], ["N", 0.837, 0.0026, 0.0141], ["N", 0.6663, 0.1678, 0.0149], ["N", 0.8383, 0.5024, 0.0139], ["N", 0.001, 0.8328, 0.0142], ["N", 0.0032, 0.3343, 0.0141], ["Ga", 0.1672, 0.6669, 0.0578], ["Ga", 0.3334, 0.0001, 0.0577], ["Ga", 0.167, 0.1669, 0.0578], ["Ga", 0.3347, 0.5, 0.0572], ["Ga", 0.5003, 0.8336, 0.0579], ["Ga", 0.5003, 0.3344, 0.0573], ["Ga", 0.6664, 0.6655, 0.0571], ["Ga", 0.8339, 0.0002, 0.0578], ["Ga", 0.6662, 0.1669, 0.0582], ["Ga", 0.8343, 0.5008, 0.0575], ["Ga", 0.9998, 0.8328, 0.0577], ["Ga", 0.0009, 0.3339, 0.0577], ["N", 0.0, 0.5, 0.0722], ["N", 0.1667, 0.8333, 0.0722], ["N", 0.0, 0.0, 0.0722], ["N", 0.1667, 0.3333, 0.0722], ["N", 0.3333, 0.6667, 0.0722], ["N", 0.3333, 0.1667, 0.0722], ["N", 0.5, 0.5, 0.0722], ["N", 0.6667, 0.8333, 0.0722], ["N", 0.5, 0.0, 0.0722], ["N", 0.6667, 0.3333, 0.0722], ["N", 0.8333, 0.6667, 0.0722], ["N", 0.8333, 0.1667, 0.0722], ["Ga", 0.0, 0.5, 0.1158], ["Ga", 0.1667, 0.8333, 0.1158], ["Ga", 0.0, 0.0, 0.1158], ["Ga", 0.1667, 0.3333, 0.1158], ["Ga", 0.3333, 0.6667, 0.1158], ["Ga", 0.3333, 0.1667, 0.1158], ["Ga", 0.5, 0.5, 0.1158], ["Ga", 0.6667, 0.8333, 0.1158], ["Ga", 0.5, 0.0, 0.1158], ["Ga", 0.6667, 0.3333, 0.1158], ["Ga", 0.8333, 0.6667, 0.1158], ["Ga", 0.8333, 0.1667, 0.1158], ["N", 0.1667, 0.6667, 0.1301], ["N", 0.3333, 1.0, 0.1301], ["N", 0.1667, 0.1667, 0.1301], ["N", 0.3333, 0.5, 0.1301], ["N", 0.5, 0.8333, 0.1301], ["N", 0.5, 0.3333, 0.1301], ["N", 0.6667, 0.6667, 0.1301], ["N", 0.8333, 1.0, 0.1301], ["N", 0.6667, 0.1667, 0.1301], ["N", 0.8333, 0.5, 0.1301], ["N", 0.0, 0.8333, 0.1301], ["N", 1.0, 0.3333, 0.1301], ["Ga", 0.1667, 0.6667, 0.1738], ["Ga", 0.3333, 1.0, 0.1738], ["Ga", 0.1667, 0.1667, 0.1738], ["Ga", 0.3333, 0.5, 0.1738], ["Ga", 0.5, 0.8333, 0.1738], ["Ga", 0.5, 0.3333, 0.1738], ["Ga", 0.6667, 0.6667, 0.1738], ["Ga", 0.8333, 1.0, 0.1738], ["Ga", 0.6667, 0.1667, 0.1738], ["Ga", 0.8333, 0.5, 0.1738], ["Ga", 0.0, 0.8333, 0.1738], ["Ga", 1.0, 0.3333, 0.1738], ["N", 0.0, 0.5, 0.188], ["N", 0.1667, 0.8333, 0.188], ["N", 0.0, 0.0, 0.188], ["N", 0.1667, 0.3333, 0.188], ["N", 0.3333, 0.6667, 0.188], ["N", 0.3333, 0.1667, 0.188], ["N", 0.5, 0.5, 0.188], ["N", 0.6667, 0.8333, 0.188], ["N", 0.5, 0.0, 0.188], ["N", 0.6667, 0.3333, 0.188], ["N", 0.8333, 0.6667, 0.188], ["N", 0.8333, 0.1667, 0.188], ["Ga", 0.0, 0.5, 0.2317], ["Ga", 0.1667, 0.8333, 0.2317], ["Ga", 0.0, 0.0, 0.2317], ["Ga", 0.1667, 0.3333, 0.2317], ["Ga", 0.3333, 0.6667, 0.2317], ["Ga", 0.3333, 0.1667, 0.2317], ["Ga", 0.5, 0.5, 0.2317], ["Ga", 0.6667, 0.8333, 0.2317], ["Ga", 0.5, 0.0, 0.2317], ["Ga", 0.6667, 0.3333, 0.2317], ["Ga", 0.8333, 0.6667, 0.2317], ["Ga", 0.8333, 0.1667, 0.2317], ["N", 0.1667, 0.6667, 0.2459], ["N", 0.3333, 1.0, 0.2459], ["N", 0.1667, 0.1667, 0.2459], ["N", 0.3333, 0.5, 0.2459], ["N", 0.5, 0.8333, 0.2459], ["N", 0.5, 0.3333, 0.2459], ["N", 0.6667, 0.6667, 0.2459], ["N", 0.8333, 1.0, 0.2459], ["N", 0.6667, 0.1667, 0.2459], ["N", 0.8333, 0.5, 0.2459], ["N", 0.0, 0.8333, 0.2459], ["N", 1.0, 0.3333, 0.2459], ["H", 0.3333, 1.0, 0.2687], ["H", 0.1667, 0.1667, 0.2687], ["H", 0.3333, 0.5, 0.2687], ["H", 0.5, 0.8333, 0.2687], ["H", 0.6667, 0.6667, 0.2687], ["H", 0.6667, 0.1667, 0.2687], ["H", 0.8333, 0.5, 0.2687], ["H", 0.0, 0.8333, 0.2687], ["H", 1.0, 0.3333, 0.2687], ["O", 0.8478, 0.3104, 0.9044], ["O", 0.0599, 0.3258, 0.781], ["Y", 0.1397, 0.9861, 0.6975], ["O", 0.5914, 0.2617, 0.9025], ["Y", 0.1794, 0.554, 0.7623], ["O", 0.1072, 0.5121, 0.7155], ["O", 0.6587, 0.0143, 0.9115], ["O", 0.0001, 0.1748, 0.7171], ["O", 0.3923, 0.9968, 0.8036], ["O", 0.0057, 0.1718, 0.9107], ["O", 0.3279, 0.2243, 0.8272], ["Hf", 0.4756, 0.5749, 0.7588], ["O", 0.3905, 0.6858, 0.735], ["O", 0.3563, 0.7665, 0.9046], ["Y", 0.3491, 0.439, 0.8255], ["Y", 0.0822, 0.4478, 0.8643], ["O", 0.7882, 0.5185, 0.7786], ["Y", 0.3522, 0.4985, 0.9217], ["O", 0.4892, 0.4882, 0.6651], ["Hf", 0.7278, 0.329, 0.8689], ["O", 0.7222, 0.0298, 0.7959], ["O", 0.8716, 0.2861, 0.8423], ["Hf", 0.486, 0.7217, 0.8664], ["O", 0.5781, 0.1521, 0.8435], ["O", 0.2116, 0.0984, 0.744], ["O", 0.3275, 0.1449, 0.6689], ["Hf", 0.8341, 0.9848, 0.6934], ["O", 0.3144, 0.5354, 0.8658], ["O", 0.8256, 0.195, 0.9605], ["Hf", 0.9918, 0.3199, 0.9348], ["O", 0.1528, 0.9145, 0.8457], ["Hf", 0.9454, 0.1805, 0.8173], ["Y", 0.9509, 0.7273, 0.8645], ["Hf", 0.9719, 0.3292, 0.6939], ["O", 0.8661, 0.8127, 0.8994], ["O", 0.1382, 0.0048, 0.9064], ["Hf", 0.2192, 0.8048, 0.8247], ["O", 0.6667, 0.8384, 0.9603], ["Y", 0.168, 0.1187, 0.8627], ["Hf", 0.5678, 0.9861, 0.8251], ["O", 0.3462, 0.6782, 0.9586], ["Y", 0.8264, 0.9856, 0.89], ["O", 0.6497, 0.9202, 0.8557], ["O", 0.1435, 0.4889, 0.9111], ["Hf", 0.1877, 0.1634, 0.9343], ["O", 0.0204, 0.9959, 0.9594], ["O", 0.9475, 0.0465, 0.8479], ["Y", 0.4879, 0.8577, 0.699], ["Hf", 0.498, 0.1671, 0.6878], ["Hf", 0.1165, 0.2119, 0.7526], ["O", 0.8407, 0.667, 0.957], ["O", 0.5657, 0.2186, 0.7721], ["Hf", 0.4971, 0.2298, 0.8119], ["O", 0.083, 0.6285, 0.8449], ["O", 0.5565, 0.5814, 0.7184], ["O", 0.9843, 0.9843, 0.6674], ["Y", 0.6789, 0.4973, 0.9289], ["O", 0.5015, 0.444, 0.7882], ["O", 0.5051, 0.4955, 0.9545], ["Hf", 0.6883, 0.5817, 0.8118], ["O", 0.1524, 0.3532, 0.6688], ["O", 0.6885, 0.9606, 0.7266], ["O", 0.515, 0.0063, 0.9587], ["O", 0.1549, 0.8132, 0.959], ["Y", 0.2988, 0.9666, 0.7576], ["O", 0.677, 0.341, 0.9593], ["Hf", 0.5263, 0.8435, 0.9355], ["O", 0.5259, 0.0269, 0.6651], ["O", 0.1028, 0.8128, 0.7286], ["O", 0.8452, 0.1514, 0.6682], ["O", 0.8235, 0.3032, 0.7244], ["Hf", 0.6575, 0.1768, 0.9337], ["O", 0.3952, 0.8029, 0.8368], ["O", 0.9595, 0.4606, 0.6642], ["O", 0.3464, 0.5792, 0.7913], ["Hf", 0.1807, 0.677, 0.9313], ["O", 0.3317, 0.1704, 0.9598], ["Hf", 0.716, 0.369, 0.747], ["O", 0.8257, 0.6466, 0.6666], ["O", 0.1474, 0.8308, 0.6673], ["O", 0.8817, 0.7293, 0.8164], ["O", 0.5502, 0.6987, 0.9065], ["O", 0.6809, 0.7275, 0.7752], ["Y", 0.0136, 0.6428, 0.6931], ["O", 0.8217, 0.5668, 0.7224], ["O", 0.034, 0.5051, 0.959], ["O", 0.052, 0.7118, 0.9068], ["Y", 0.3331, 0.5096, 0.6946], ["O", 0.643, 0.3402, 0.6647], ["O", 0.7852, 0.521, 0.8824], ["Y", 0.926, 0.7293, 0.761], ["O", 0.9666, 0.058, 0.7809], ["O", 0.5642, 0.3312, 0.7175], ["Hf", 0.6542, 0.5137, 0.6906], ["O", 0.6496, 0.402, 0.8327], ["O", 0.1671, 0.3267, 0.9575], ["Hf", 0.9991, 0.8325, 0.9331], ["O", 0.4157, 0.0057, 0.7177], ["O", 0.889, 0.894, 0.7297], ["O", 0.1286, 0.3032, 0.8384], ["O", 0.3531, 0.6856, 0.6683], ["O", 0.5654, 0.6243, 0.8397], ["O", 0.1562, 0.7473, 0.7818], ["Hf", 0.7746, 0.9303, 0.7629], ["O", 0.2947, 0.2982, 0.9008], ["O", 0.6681, 0.8519, 0.6692], ["O", 0.2818, 0.404, 0.7418]]}, "definitions": "The barrier for holes is the channel's valence edge less the insulator's, and that for electrons is the insulator's conduction edge less the channel's. By our own rule, the glass's valence edge passes over one filled level for every 20 anions, which in oxides usually puts it 0.2 to 0.7 eV under the highest, and with nitrogen can put it further. Its conduction edge passes over up to as many empty levels that are spread over fewer than ten atoms.", "run_times": ["r²SCAN and HSE06 on the channel's crystal (4 atoms): 11 s on 16 vCPUs (Intel Xeon).", "melt, quench and vibrations of the glass with PET-MAD, 6 runs (98 atoms): 840 to 2,574 s each on 4 vCPUs (AMD EPYC, Intel Xeon).", "r²SCAN relaxation of the glass in the DFT code, 6 runs (98 atoms): 110 to 1,325 s each on 16 vCPUs (AMD EPYC, Intel Xeon).", "levels of the glass in the DFT code, once with HSE06 and twice with dielectric-dependent PBE0, 6 runs (98 atoms): 412 to 1,794 s each on 16 vCPUs (AMD EPYC, Intel Xeon).", "melt and quench of the insulator on the channel with PET-MAD, 10 runs (275 atoms): 1,444 to 4,737 s each on 16 vCPUs (AMD EPYC).", "r²SCAN relaxation of the stack in the DFT code, 10 runs (365 atoms): 438 to 1,143 s each on 16 vCPUs (AMD EPYC, Intel Xeon)."]}